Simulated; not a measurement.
{"formula": "Tl3Pu3HfS8", "space_group": "R-3m", "property": "refractive index and optical absorption", "method": {"name": "r²SCAN+rVV10 by independent particles, moved to HSE06's gap, without excitons, local fields, phonons or spin–orbit coupling", "program": "dft", "known_error": "We have no test on magnets, and in our tests on 54 other crystals with direct gaps over 1.2 eV, it missed the refractive index measured below the gap by 3% on average."}, "notes": ["Spin–orbit coupling, which is left out, splits a partly filled f shell, and may change the gap and this spectrum markedly.", "The onsets share the error of HSE06's gap. We have no test on such magnets, and in our tests on four magnetic dioxides of actinides HSE06 missed the measured gap by 0.3 eV on average.", "The remaining notes are on the crystal's structure and ground state.", "A partly filled 5f shell has several states in r²SCAN, and a calculation can end in one that is up to 0.1 eV per atom above the lowest, with another gap and another ranking of the magnetic orders.", "r²SCAN puts the filled 5f levels of plutonium too high and the empty ones too low, so the real gap may be much wider than r²SCAN's.", "With spin–orbit coupling a gap in r²SCAN+rVV10 is usually too narrow, so it needn't be nearer the real one than the gap without.", "r²SCAN+rVV10 can choose the wrong magnetic order, or give one to a crystal that really has none."], "caution": "Some of these results are doubtful; see the notes after them.", "values": {"refractive_index_at_long_wavelengths": 2.58, "electronic_permittivity": 6.64, "refractive_index_at_589_nm": 3.06, "refractive_index_at_589_nm_by_polarisation": {"across c": 3.26, "along c": 2.62}, "birefringence_at_long_wavelengths": 0.182, "birefringence_at_589_nm": 0.636, "abbe_number": null, "onset_of_direct_absorption_at_1_per_μm_eV": 2.05, "onset_above_band_gap_eV": 0.0, "onset_of_direct_absorption_at_10_per_μm_eV": 2.53, "direct_absorption_at_589_nm_per_μm": 3.6, "efficiency_of_an_ideal_solar_cell_0.5_μm_thick_by_direct_absorption_percent": 21.6}, "structure": {"cell": {"a": 8.015, "c": 22.291}, "sites": [["Tl", "9d", 0.5, 0, 0.5], ["Pu", "9e", 0.5, 0, 0], ["Hf", "3a", 0, 0, 0], ["S", "6c", 0, 0, 0.2657], ["S", "18h", 0.1541, 0.8459, 0.0642]], "relaxed_in": "r²SCAN+rVV10", "starting_structure": "a calculated one from the Alexandria database"}, "ground_state": {"method": "r²SCAN+rVV10", "program": "dft", "energy_above_hull_meV_per_atom": 27, "magnetic_order": "antiferromagnetic", "kind_of_order_is_decided_in_this_method": false}, "notes_on_the_results": {"notes": ["Every transition is moved up by 1.23 eV, which makes the least direct gap 2.05 eV, as in HSE06. That is also its band gap.", "The transition across r²SCAN+rVV10's least direct gap is forbidden or nearly so: its Kane energy 2|p|²/m is under 0.01 eV. The first transition at that point whose mean Kane energy is 1 eV or more lies 2.74 eV higher.", "Some polarisation reaches 1 per μm at 2.05 eV, and at 2.25 eV all of them do, a spread of 0.20 eV. By axis, it is first reached at 2.05 eV across c and 2.25 eV along c.", "Up to 9 eV, the mean ε₂, smoothed by 0.1 eV, has peaks of 3.2 at 2.6 eV, 4.0 at 3.8 eV and 9.0 at 6.0 eV.", "Light of 589 nm lies above the direct gap, so the index there is the real part of a complex one, which we haven't tested and which can change fast with the wavelength. The mean index rises by 0.3135 from 656 to 486 nm, for an Abbe number of 6.6, which doesn't count, since the crystal absorbs at or near those wavelengths.", "Sunlight (AM1.5G) offers 13.5 mA/cm² above the band gap of 2.05 eV, of which a film 500 nm thick on a mirror, with no reflection at its front, absorbs 13.4. With only the radiative loss of a perfect absorber with that gap, a film's efficiency would be 21.6%. That is as uncertain as the absorption near the edge.", "The shift exceeds the gap that it corrects, so the strength of the absorption near the edge is uncertain. Where that absorption is strong, the index is uncertain too, even at long wavelengths. In a magnet one shift for all transitions is crude, and those within an ion's own shell, which colour many such crystals, are missing. With Tl and Pu, spin–orbit coupling could lower the edge by anything from almost nothing to about 1.2 eV, and no value from this spectrum is corrected for that. If p, d or f levels of Tl and Pu form a band edge, spin–orbit coupling mixes them, which can brighten a weak or forbidden transition, though not one that parity forbids, and can shrink the spread between polarisations. r²SCAN+rVV10 misplaces the f levels of Pu, so the transitions from or to them are unreliable.", "The remaining notes are on the crystal's structure and ground state.", "The ground state's moments on plutonium are the spins alone, without the orbital moments that spin–orbit coupling brings. The real moments on plutonium, and their order, may be quite different, or they may vanish.", "The magnetic order is undecided, since the lowest states are too close to rank with confidence.", "The ground state's band edges weren't searched for again with spin–orbit coupling, so its gap with that may be too wide."]}, "run_times": {"this_property": ["HSE06 single point with band energies, 2 runs (30 atoms, 16 k-points, bands at 5 k-points, spin-polarised): 8.8 to 23 min each on 32 vCPUs.", "PBEsol+U single point, 2 runs (30 atoms, 4 k-points, spin-polarised): 27 to 60 s each on 4 vCPUs (Intel Xeon).", "PBEsol+U search for the lowest filling of the orbitals (30 atoms, 4 k-points, spin-polarised, light settings): 4.8 min on 4 vCPUs (Intel Xeon).", "r²SCAN+rVV10 single point with independent-particle optics, 2 runs (30 atoms, 50 k-points, spin-polarised): 2.4 min (1 k-point for the optics, 128 empty bands) and 60 min (229 empty bands, k·p interpolation between the k-points) on 16 vCPUs (Intel Xeon).", "Together these used 34 vCPU-hours."]}}